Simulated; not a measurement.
{"formula": "CuCrTiS4", "space_group": "Imma", "property": "plasma frequency and Fermi velocity", "method": {"name": "r²SCAN", "program": "The DFT code and BoltzTraP2 26.3.1", "known_error": "In our tests on 28 metals, its plasma frequencies missed the measured ones by 13% in the median and were mostly too high, most of all in the magnets Fe and FeSn, at 1.7 and 2.6 times the measured."}, "notes": ["BoltzTraP2 interpolated the bands from 1330 irreducible k-points. The sums over the Fermi surface are at 300 K, without spin–orbit coupling. The plasma frequency is Drude's, unscreened. All electrons are taken to have one mean free path λ, which isn't calculated. Correlations that make electrons heavier are left out.", "These are the figures of the magnetic order that is given, and can change much with that order.", "The remaining notes are on the crystal's structure and ground state.", "r²SCAN can give a metal moments that are too large, or that the real one lacks, and can choose the wrong order."], "caution": "Some of these results are doubtful; see the notes after them.", "structure": {"cell": {"a": 6.971, "b": 7.095, "c": 9.914}, "sites": [["Cu", "4e", 0, 0.25, 0.6249], ["Cr", "4a", 0, 0, 0], ["Ti", "4c", 0.25, 0.25, 0.25], ["S", "8h", 0, 0.0101, 0.2441], ["S", "8i", 0.2347, 0.25, 0.0054]], "relaxed_in": "r²SCAN", "starting_structure": "a calculated one from the Materials Project"}, "values": {"plasma_frequency_eV": 0.32, "rms_fermi_velocity_1e5_m_per_s": 1.87, "resistivity_times_mean_free_path_1e-16_ohm_m2": 974, "lowest_plasma_frequency_eV": 0.21, "highest_plasma_frequency_eV": 0.42, "resistivity_times_mean_free_path_along_best_axis_1e-16_ohm_m2": 583, "resistivity_times_mean_free_path_along_worst_axis_1e-16_ohm_m2": null}, "ground_state": {"method": "r²SCAN", "program": "dft", "energy_above_hull_meV_per_atom": 0, "magnetic_order": "antiferromagnetic"}, "notes_on_the_results": {"notes": ["The plasma frequency is 0.42 eV along a, 0.28 along b and 0.21 along c, with a root mean square of 0.32. On their own k-mesh, these sums have 0.020 states per eV and atom at the Fermi level.", "The resistivity times λ is 583 × 10⁻¹⁶ Ω m² along a, 1200 along b and 2000 along c, with a harmonic mean of 974. A product of over 999 isn't given as a value, since it is only rough, and the k-mesh's noise can make it far too low.", "In this method it has few carriers, whose number rests on a slight overlap of the bands, so these figures are only rough.", "The remaining notes are on the crystal's structure and ground state.", "The ground state's bands, in r²SCAN, touch or overlap only slightly, and that functional can close a real gap."]}, "run_times": {"this_property": ["r²SCAN single point with band energies, 14 runs (28 atoms, 192 k-points, spin-polarised): from 51 s (bands at 36 k-points) to 2.6 min (bands at 216 k-points) on 16 vCPUs (AMD EPYC), summing to 25 min.", "BoltzTraP2, band interpolation and Boltzmann transport, 5 runs (28 atoms, 14 bands): from 3 s (36 irreducible k-points) to 12 s (1,330 irreducible k-points) on 4 vCPUs (Intel Xeon), summing to 28 s.", "Together these used 6.8 vCPU-hours."]}}